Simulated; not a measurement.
{"formula": "HfZr2Zn2", "space_group": "P4/mbm", "property": "magnetic ground state among collinear orders", "method": {"name": "r²SCAN", "program": "dft", "known_error": "On metals with no moment on V to Ni or in an f shell in our tests, it told rightly whether a magnet has a net moment or is an antiferromagnet in 4 of 7, gave moments to 7 of 18 that have no magnetic order, and made weak magnets' moments several times too large. Its competing phases and elements may have used any of our builds. Put on one zero, their energies agreed within 0.13 meV per atom in nine of ten, but about one magnetic run in fifty ended in another state."}, "notes": ["The moments are spins alone, and a site's is that within a sphere whose radius is about 0.4 of its atom's shortest bond.", "The values with spin–orbit coupling rest on a further run, with no atom moved and the spins started along c. All the others leave it out."], "caution": "Some of these results are doubtful; see the notes after them.", "values": {"magnetic_order": "ferromagnetic", "kind_of_order_is_decided_in_this_method": false, "net_moment_μB_per_formula_unit": 0.91, "magnetisation_T": 0.11, "site_moments_μB": {"Hf": 0.24, "Zr": 0.09}, "spin_polarisation_at_fermi_level_percent": -13, "with_spin_orbit": {"sizes_of_spin_moments_μB": {"Hf": 0.29}, "net_spin_moment_μB_per_formula_unit": 1.18}, "without_it_on_the_same_k_points": {"sizes_of_spin_moments_μB": {"Hf": 0.32}, "net_spin_moment_μB_per_formula_unit": 1.3}, "list_of_orders": [{"order": "parallel spins", "energy_meV_per_magnetic_atom": 0}, {"order": "spins opposed in all of the Hf–Hf pairs at 5.35 Å", "energy_meV_per_magnetic_atom": 5.0}, {"order": "no moments", "energy_meV_per_magnetic_atom": 6.6}]}, "structure": {"cell": {"a": 7.568, "c": 3.409}, "sites": [["Hf", "2a", 0, 0, 0], ["Zr", "4h", 0.1772, 0.6772, 0.5], ["Zn", "4g", 0.3797, 0.8797, 0]], "relaxed_in": "r²SCAN", "starting_structure": "a calculated one from the Alexandria database"}, "ground_state": {"method": "r²SCAN", "program": "dft", "energy_above_hull_meV_per_atom": 75}, "notes_on_the_results": {"notes": ["By their coarse meshes of k-points, the list's energies can be several meV off.", "The polarisation is averaged over about 0.1 eV, and is negative since it favours the minority spin.", "The magnetic order is undecided, since the lowest states are too close to rank with confidence. One of them has opposed spins and no net moment, and the values are for another. DFT often gives a metal weak moments that the real one lacks, so this one's may not be real.", "This is the lowest state found from eight collinear starts. The list's distances and energies, per Hf, are from rougher runs with fewer k-points, on the structure relaxed from parallel spins. With the full k-points, and relaxed only where that promised a gain, the best other state lies 1.4 meV per Hf higher. Most of the moment lies outside the spheres of the atoms that count as magnetic, so these energies aren't couplings between those atoms' spins.", "Its states at the Fermi level have no value with spin–orbit coupling, since the ground state and the further runs with it and without it don't all have the same net moment, which may or may not be the coupling's doing."]}}